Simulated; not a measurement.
{"formula": "MnPd2Au5", "space_group": "Pbam", "property": "relaxed structure and formation energy", "method": {"name": "r²SCAN", "program": "dft", "known_error": "On magnetic metals in our tests, it missed measured formation enthalpies by 0.08 eV per atom and volumes by 2% on average. Its competing phases and elements may have used any of our builds. Put on one zero, their energies agreed within 0.13 meV per atom in nine of ten, but about one magnetic run in fifty ended in another state."}, "notes": ["A learned potential took the relaxation's first steps, and DFT finished it. No distortion of lower symmetry was looked for, except any that an order of spins or orbitals brings, so the crystal may be unstable against one.", "The values with spin–orbit coupling rest on a further run, with no atom moved and the spins started along c. All the others leave it out.", "The hull is built from a list of measured and predicted phases of these elements, in the same method. Most of those were relaxed by a learned potential and then loosely by DFT, which in a few left the potential's cell as it was.", "In our tests the cohesive energies of 22 transition metals missed by 0.4 eV per atom on average, and a compound carries its elements' errors in proportion.", "The states at the Fermi level are averaged over about 0.1 eV.", "A label such as Au1 counts that element's sites, in the structure's order.", "The formation energy is relative to antiferromagnetic δ-Mn (lower in r²SCAN than its usual form), fcc Pd (ferromagnetic in r²SCAN, unlike the real metal; the moments lower that metal by about 10 meV per Pd atom) and fcc Au.", "Our list of phases has no other structure of this formula, so none was compared.", "r²SCAN can give a metal moments that are too large, or that the real one lacks, and can choose the wrong order."], "values": {"formation_energy_eV_per_atom": -0.232, "energy_above_hull_meV_per_atom": 0, "cohesive_energy_eV_per_atom": 3.8, "band_gap_eV": 0.0, "states_at_fermi_level_per_eV_per_atom": 0.26, "unenhanced_sommerfeld_coefficient_mJ_per_K2_per_mol_of_atoms": 0.61, "density_g_per_cm3": 15.71, "volume_Å3_per_atom": 16.55, "magnetic_order": "antiferromagnetic", "kind_of_order_is_decided_in_this_method": true, "net_moment_μB_per_formula_unit": 0.0, "formation_energy_with_spin_orbit_eV_per_atom": -0.239, "band_gap_with_spin_orbit_eV": 0.0, "states_at_fermi_level_with_spin_orbit_per_eV_per_atom": 0.27, "dimensions_of_bonding": 3, "is_polar": false, "nearest_neighbours_Å": {"Pd–Au": 2.8, "Mn–Au": 2.81}, "neighbours": {"Mn": "8 Au (2 at 2.81, 4 at 2.84 and 2 at 2.87 Å) and 4 Pd at 2.84 Å [cuboctahedron]", "Pd": "10 Au at 2.80 to 2.92 Å and 2 Mn at 2.84 Å [cuboctahedron]", "Au1": "4 Pd at 2.85 Å, 6 Au (4 at 2.86 and 2 at 2.92 Å) and 2 Mn at 2.87 Å [cuboctahedron]", "Au2": "1 Mn at 2.81 Å, 4 Pd (2 at 2.83 and 2 at 2.92 Å) and 7 Au at 2.84 to 2.92 Å [cuboctahedron]", "Au3": "4 Pd at 2.80 to 2.92 Å, 2 Mn at 2.84 Å and 6 Au (2 at 2.84, 2 at 2.86 and 2 at 2.90 Å) [cuboctahedron]"}, "shortest_distances_of_other_pairs_Å": {"Pd–Pd": 3.99}, "lowest_mixture_of_other_formulas": [{"formula": "MnPd2Au6", "space_group": "C2/m", "share_of_atoms": 0.77, "formation_energy_eV_per_atom": -0.199, "structure_is_from": "Alexandria"}, {"formula": "Mn2Pd3Au3", "space_group": "Cmmm", "share_of_atoms": 0.158, "formation_energy_eV_per_atom": -0.396, "structure_is_from": "our own calculations"}, {"formula": "Pd3Au8", "space_group": "C2/m", "share_of_atoms": 0.072, "formation_energy_eV_per_atom": -0.099, "structure_is_from": "Alexandria"}], "energy_above_that_mixture_meV_per_atom": -9}, "structure": {"cell": {"a": 5.734, "b": 11.454, "c": 4.033}, "sites": [["Mn", "2a", 0, 0, 0], ["Pd", "4h", 0.2488, 0.1221, 0.5], ["Au", "2c", 0, 0.5, 0], ["Au", "4g", 0.0034, 0.2451, 0], ["Au", "4h", 0.2463, 0.8772, 0.5]], "relaxed_in": "r²SCAN", "before_relaxation": {"source": "a calculated one from the Open Quantum Materials Database", "space_group": "Pbam", "cell": {"a": 5.763, "b": 11.517, "c": 4.105}, "sites": [["Mn", "2a", 0, 0, 0], ["Pd", "4h", 0.2488, 0.122, 0.5], ["Au", "2c", 0, 0.5, 0], ["Au", "4g", 0.0038, 0.2453, 0], ["Au", "4h", 0.2453, 0.8774, 0.5]]}}, "notes_on_the_results": {"notes": ["The relaxed crystal is itself among the listed phases, one from OQMD.", "Its electrons could fill whole bands, but these overlap the next by at least 1.54 eV."]}, "run_times": {"relaxation_and_ground_state": ["The learned potential PET-OMat, first guess at the structure, which DFT may not use (16 atoms): 9 s on 4 vCPUs (AMD EPYC).", "r²SCAN single point (16 atoms, 32 k-points, spin-polarised): 56 s on 4 vCPUs (Intel Xeon).", "r²SCAN single point, 14 runs (spin-polarised): from 10 s (16 atoms, 120 k-points, light settings) to 46 s (32 atoms, 72 k-points, light settings) on 16 vCPUs, summing to 6.3 min.", "r²SCAN relaxation (16 atoms, 140 k-points, spin-polarised, 5 steps): 22 s on 16 vCPUs (AMD EPYC).", "r²SCAN single point with band energies (16 atoms, 324 k-points, bands at 258 k-points, spin-polarised): 2.1 min on 16 vCPUs (Intel Xeon).", "r²SCAN single point with density of states (16 atoms, 64 k-points, 512-point k-mesh for the density of states, spin-polarised): 33 s on 16 vCPUs (AMD EPYC).", "r²SCAN+SOC single point with density of states (16 atoms, 64 k-points, 512-point k-mesh for the density of states): 49 s on 16 vCPUs (AMD EPYC).", "Together these used 2.8 vCPU-hours."]}}